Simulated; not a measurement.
{"guest": "Si", "face": "θ-CuAl₂(001)", "about": "Si in place of Al, from the face inwards. That bears on whether it gathers at the face of a growing film of CuAl2, or is buried in it. The face was cut from the crystal with a = 6.04, c = 4.87 Å, with Al outermost.", "method": "Plane-wave PAW DFT in VASP 6.6.1, with its usual datasets at 450 eV. rev-vdW-DF2 made the structures, from the proposals of the learned potential PET-MAD. RPBE, BEEF-vdW and r²SCAN+rVV10 are single points on those, with all lengths scaled to each one's own lattice. The face is an ideal one, in a small cell with no other defect, and energies are electronic unless they say otherwise. The slab is Al48Cu20, 11.9 Å thick with its lowest 24 atoms held, in a cell of 0.73 nm² by 25.7 Å. Its k-mesh is 3×3 for structures and 4×4 shifted for energies, which are extrapolated from a Gaussian smearing of 0.2 eV, and have a dipole correction. The slab's runs have no spin, and each state was tested for a magnet from one start in rev-vdW-DF2. Against rev-vdW-DF2's, lengths are +1.1% in RPBE, +0.4% in BEEF-vdW, -1.1% in r²SCAN+rVV10. The guest is counted from solid Si, and the atom that it replaces from solid Al, which needn't be in equilibrium with this compound.", "search": "One Al atom was replaced in each of 3 of its planes. At each site, PET-MAD relaxed 32 starts up to 1.5 Å off the site, and DFT the lowest one or two that stayed within 2.4 Å of it and left the other atoms on theirs. Any structure in which whole planes of the film had slid was set aside, even if lower, since these values are for the unfaulted film. The guest may be lower between the atoms, on top of the face, or where a neighbour has filled the site, none of which is sought here, and nor is any barrier.", "known_errors": ["Our check against measurements, mostly quoted ones, had only lone atoms in pure metals, with no halogen and only two on a lattice site. It added the interstitials' zero-point energies. For the deepest H's energy against the enthalpy of solution in the bulk, in 14 cases (H), rev-vdW-DF2 was off by a mean 0.11 eV (24% of their mean size), and by 21% in the changes between them, which met our mark. The first figure is 42% in RPBE, 52% in BEEF-vdW and 23% in r²SCAN+rVV10. For the face's state against the deepest, beside the enthalpy of segregation, in 15 cases (C, S, Si and H), rev-vdW-DF2 was off by a mean 0.29 eV (23% of their mean size), and by 56% in the changes between them, which missed our mark. The first figure is 25% in RPBE, 25% in BEEF-vdW and 30% in r²SCAN+rVV10. Those on a lattice site were off by 0.70 eV (50%) and 0.75 eV (79%), against measurements that we had marked beforehand as weak.", "In random samples, the differences between a case's states and tops moved by a mean 0.01 eV (1% of their mean size) and at most 0.10 eV, in 174 cases, with two more k-points each way in rev-vdW-DF2. Lone atoms' formation energies then moved by a mean 0.01 eV (1% of their mean size) and at most 0.14 eV, in 171 cases. The Bader charges' grid wasn't tested.", "Our DFT code, a second code with its own datasets, differed on the energies between states and tops by a mean 0.02 eV (1% of their mean size) and at most 0.14 eV, in 122 cases, and in r²SCAN+rVV10 by a mean 0.02 eV (1% of their mean size) and at most 0.15 eV, in 122 cases. It didn't repeat the formation energies.", "On lattice sites, a larger slab moved those differences in rev-vdW-DF2 by a mean 0.11 eV (13% of their mean size) and at most 0.53 eV, in 18 cases, and the formation energies by a mean 0.09 eV (5% of their mean size) and at most 0.59 eV, in 20 cases.", "Between the atoms, a larger slab moved those differences in rev-vdW-DF2 by a mean 0.08 eV (4% of their mean size) and at most 0.37 eV, in 9 cases, and the formation energies by a mean 0.05 eV (4% of their mean size) and at most 0.20 eV, in 9 cases.", "With three times the starts, on the same potential, 1 of 119 states and 1 of 15 tops were new or over 0.05 eV lower."], "sites": [{"site_under_the_outermost_atoms_Å": 0.0, "the_guest_lies": "in the site", "formation_energy_eV": {"rev-vdW-DF2": 0.28, "RPBE": 0.23, "BEEF-vdW": 0.25, "r²SCAN+rVV10": 0.28, "range": "0.05 eV, 19% of their mean size", "signs": "agree"}, "energy_over_that_at_4.7_Å_eV": {"rev-vdW-DF2": -0.23, "RPBE": -0.3, "BEEF-vdW": -0.3, "r²SCAN+rVV10": -0.31, "range": "0.08 eV, 28% of their mean size", "signs": "agree"}, "in_rev-vdW-DF2": {"move_off_the_site_Å": 0.34, "height_over_the_clean_face's_outermost_atoms_Å": -0.26, "nearest_neighbours_Å": {"Cu": [2.42, 2.42], "Al": [2.52, 2.72, 2.72, 2.72]}, "bader_charge_e": -0.85, "largest_move_of_a_film_atom_Å": 0.1, "it_and_its_neighbours_Å": "Si 0.00 0.00 -0.26; Cu -1.01 -2.09 -0.94; Cu -1.01 2.10 -0.94; Al 2.51 0.00 -0.01; Al -1.82 0.00 -2.28; Al 1.12 1.38 -2.32; Al 1.12 -1.38 -2.32"}}, {"site_under_the_outermost_atoms_Å": 2.3, "the_guest_lies": "in the site", "formation_energy_eV": {"rev-vdW-DF2": 0.51, "RPBE": 0.54, "BEEF-vdW": 0.56, "r²SCAN+rVV10": 0.62, "range": "0.11 eV, 20% of their mean size", "signs": "agree"}, "energy_over_that_at_4.7_Å_eV": {"rev-vdW-DF2": 0.01, "RPBE": 0.01, "BEEF-vdW": 0.01, "r²SCAN+rVV10": 0.03, "range": "0.02 eV, of values near zero", "signs": "too near zero to tell"}, "in_rev-vdW-DF2": {"move_off_the_site_Å": 0.05, "height_over_the_clean_face's_outermost_atoms_Å": -2.26, "nearest_neighbours_Å": {"Cu": [2.53, 2.53, 2.61, 2.63], "Al": [2.61, 2.74, 2.89, 2.96, 2.99]}, "bader_charge_e": -0.66, "largest_move_of_a_film_atom_Å": 0.13, "it_and_its_neighbours_Å": "Si 0.00 0.00 -2.26; Cu -0.76 -2.10 -3.44; Cu -0.76 2.10 -3.45; Cu -0.80 2.13 -0.99; Al 2.61 0.00 -2.30; Cu -0.80 -2.15 -0.97; Al -1.52 0.00 0.02; Al -1.55 0.00 -4.70; Al 1.31 -1.32 0.05; Al 1.31 1.36 0.06"}}, {"site_under_the_outermost_atoms_Å": 4.7, "the_guest_lies": "in the site", "formation_energy_eV": {"rev-vdW-DF2": 0.51, "RPBE": 0.54, "BEEF-vdW": 0.56, "r²SCAN+rVV10": 0.59, "range": "0.08 eV, 15% of their mean size", "signs": "agree"}, "in_rev-vdW-DF2": {"move_off_the_site_Å": 0.01, "height_over_the_clean_face's_outermost_atoms_Å": -4.71, "nearest_neighbours_Å": {"Cu": [2.54, 2.54, 2.57, 2.57], "Al": [2.59, 2.83, 2.87, 3.08, 3.08]}, "bader_charge_e": -0.6, "largest_move_of_a_film_atom_Å": 0.12, "it_and_its_neighbours_Å": "Si 0.00 0.00 -4.71; Cu 0.78 -2.11 -5.88; Cu 0.78 2.11 -5.88; Cu 0.78 -2.11 -3.47; Cu 0.78 2.11 -3.47; Al -2.59 0.00 -4.70; Al 1.56 0.00 -7.07; Al 1.57 0.00 -2.31; Al -1.35 -1.37 -7.11; Al -1.35 1.37 -7.12"}}], "run_times": ["rev-vdW-DF2 single points on a crystal at several volumes in VASP, 3 runs (1 to 6 atoms): 364 to 532 s each on 16 vCPUs (AMD EPYC).", "RPBE single points on a crystal at several volumes in VASP, 3 runs (1 to 6 atoms): 19 to 125 s each on 16 vCPUs (AMD EPYC).", "BEEF-vdW single points on a crystal at several volumes in VASP, 3 runs (1 to 6 atoms): 347 to 625 s each on 16 vCPUs (AMD EPYC).", "r²SCAN+rVV10 single points on a crystal at several volumes in VASP, 3 runs (1 to 6 atoms): 100 to 693 s each on 16 vCPUs (AMD EPYC).", "a search with the learned potential PET-MAD, 4 runs (68 atoms): 65 to 117 s each on 16 vCPUs (AMD EPYC).", "rev-vdW-DF2 relaxation of a slab in VASP, with the learned potential PET-MAD choosing the steps, 6 runs (68 atoms): 527 to 1,125 s each on 16 vCPUs (AMD EPYC, Intel Xeon).", "rev-vdW-DF2 single point on a slab in VASP, with Bader's charges by critic2, 4 runs (68 atoms): 410 to 594 s each on 16 vCPUs (AMD EPYC, Intel Xeon).", "RPBE, BEEF-vdW and r²SCAN+rVV10 single points on a slab in VASP, 4 runs (68 atoms): 2,171 to 4,604 s each on 16 vCPUs (AMD EPYC).", "rev-vdW-DF2 test for spin in VASP, 4 runs (68 atoms): 1,475 to 2,000 s each on 16 vCPUs (AMD EPYC, Intel Xeon)."]}